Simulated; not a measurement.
{"material": "P6₃/mmc Ti₂AlN(0001) on Pm-3n Nb₃Au(110)", "family": "joints between two conductors", "design": {"substrate": "Nb3Au", "film": "Ti2AlN", "fit": 1}, "method": "One abrupt interface between two stoichiometric slabs in vacuum, at 0 K, with the film strained to the substrate. Indices are on the axes of each space group's standard setting. Each crystal was relaxed beforehand in r²SCAN+rVV10 in VASP. The learned potential PET-MAD ranked its faces and endings, and with D3 chose the arrangement, and but for magnetic metals and some other magnets set the film's thinning and inner displacements and each slab's far face, which DFT holds as they are. r²SCAN+rVV10 in our DFT code (PAW, 480 eV, dipole correction) relaxed up to 6 Å on each side of the interface, and the same atoms of each slab alone, for up to three pairs of endings. The values are those of the pair with the highest work of separation less the cost of its two cuts, which is the potential's less what the bare slabs gain in DFT.", "check_against_measurements": {"summary": "The works were compared with published values for 30 pairs. The 6 pairs of solid elements, whose values rest on estimated surface energies, were 0.27 J/m² off (root mean square), but the 24 of a metal on a carbide, nitride or boride, mostly measured as liquid drops and then raised by 28% (the median by which the solid metals' calculated surface energies exceed their liquids' measured surface tensions), were 1.3 J/m² too high on average, and their differences hardly beat predicting none (1.15 against 1.26 J/m²). The work functions of 41 faces, nearly all of elements, were 0.31 eV off, and 0.11 eV too low on average. Works between other compounds, and the distance, are unchecked. About a fifth of the library was added after this comparison: most of its magnets, ordered alloys and semimetals, every crystal of over 24 atoms, and those with Pr, Nd or a noble gas.", "properties": {"work of separation": {"bar": "missed, with an error in a change of 1.18 J/m², against a bar of 0.45 and 1.44 for predicting no change", "least_change_taken_as_resolved": "1.45 J/m²"}, "contact potential": {"bar": "missed, with an error in a change of 0.41 eV, against a bar of 0.30 and 0.82 for predicting no change", "least_change_taken_as_resolved": "0.45 eV"}}}, "warnings": ["Nothing tests how far the two crystals would react in time, or whether this interface could be grown. Other faces, endings or oxygen contents can give very different values."], "substrate": {"formula": "Nb3Au", "space_group": "Pm-3n", "lattice_lengths_A": [5.203, 5.203, 5.203], "face": "(110)", "cells_in_the_ending": 1, "outer_planes_before_relaxing": "Nb₂, Nb₂ at 0.9 Å, Au₂ at 1.8 Å, Nb₂ at 2.8 Å", "on_the_relaxed_bare_face": "each element's outermost atom lies at a depth of 0.0 Å for Nb and 1.4 Å for Au", "bare_work_function_eV": 4.16}, "film": {"formula": "Ti2AlN", "space_group": "P6_3/mmc", "lattice_lengths_A": [2.975, 2.975, 13.605], "face": "(0001)", "cells_in_the_ending": 1, "outer_planes_before_relaxing": "Ti, N at 1.2 Å, Ti at 2.3 Å", "on_the_relaxed_bare_face": "each element's outermost atom lies at a depth of 0.0 Å for Ti, 1.1 Å for N and 4.5 Å for Al", "note": "The lattice lengths are the unstrained crystal's, and the bare levels the strained film's.", "bare_work_function_eV": 4.87}, "fit": "10 cells of Ti₂AlN(0001) on 2 of Nb₃Au(110), with [1-100] along [001], in 76.6 Å² and 144 atoms; the film is strained by +1.0% and −1.1% in the plane and +0.1% along its normal", "values": {"work_of_separation_J_per_m2": 4.6, "shortest_distance_across_A": 2.64, "contact_potential_eV": 0.71}, "standard_errors": {}, "definitions": {"work_of_separation_J_per_m2": "The energy to part the interface into two relaxed slabs, with the film still strained.", "shortest_distance_across_A": "The shortest distance between an atom of the substrate and one of the film.", "contact_potential_eV": "The film's work function less the substrate's, on the bare faces that join."}, "search": ["the learned potential PET-MAD, with D3's dispersion, relaxed 48 placings of 6 pairs of endings, and has a work of separation of 5.12 J/m² for this one", "Nb₃Au ends, before relaxing and in one cell of its face, in Nb₂, Nb₂ at 0.9 Å, Au₂ at 1.8 Å, Nb₂ at 2.8 Å", "Ti₂AlN ends, before relaxing and in one cell of its face, in Ti, N at 1.2 Å, Ti at 2.3 Å"], "other_endings": ["in the same DFT with Nb₃Au ending in Nb₂, Au₂ at 0.9 Å, Nb₂ at 1.8 Å, Nb₂ at 2.8 Å, which ranks 0.39 J/m² behind: contact potential +0.98 eV and work of separation 4.21 J/m², with a bare work function of 3.90 eV for Nb₃Au and Ti–Nb nearest across (its joined cell's furthest atom, of Nb, moved 0.50 Å)", "in the same DFT with Nb₃Au ending in Au, Nb₂ at 0.9 Å, Nb₂ at 1.8 Å, Nb₂ at 2.8 Å (the cut goes through a plane of Au₂, and leaves it partly filled, with Au), which ranks 0.46 J/m² behind: contact potential +0.45 eV and work of separation 4.15 J/m², with a bare work function of 4.43 eV for Nb₃Au and Ti–Au nearest across (its joined cell's furthest atom, of Nb, moved 1.12 Å)"], "bonding": "shortest distance across 2.64 Å (Ti–Nb, the film's atom first); contacts within 1.17 times their covalent radii and 0.7 Å of both atoms' shortest: Ti–Nb 28.7 per nm² at 2.64–3.56 Å", "structure": {"cell_A": [[5.203, 0.0, 0.0], [0.0, 14.717, 0.0], [0.0, 0.0, 40.32]], "symbols": "Nb Nb Au Au Nb Nb Nb Nb Nb Nb Au Au Nb Nb Nb Nb Nb Nb Au Au Nb Nb Nb Nb Nb Nb Au Au Nb Nb Nb Nb Nb Nb Au Au Nb Nb Nb Nb Nb Nb Au Au Nb Nb Nb Nb Nb Nb Au Au Nb Nb Nb Nb Nb Nb Au Au Nb Nb Nb Nb Al Ti N Ti Al Ti N Ti Al Ti N Ti Al Ti N Ti Al Ti N Ti Al Ti N Ti Al Ti N Ti Al Ti N Ti Al Ti N Ti Al Ti N Ti Al Ti N Ti Al Ti N Ti Al Ti N Ti Al Ti N Ti Al Ti N Ti Al Ti N Ti Al Ti N Ti Al Ti N Ti Al Ti N Ti Al Ti N Ti", "substrate_atoms": 64, "positions_from_the_learned_potential_A": [[2.61, 1.03, 6.83], [0.01, 2.64, 6.83], [0.0, 14.65, 7.5], [2.61, 3.74, 7.5], [2.6, 6.49, 8.41], [0.0, 4.54, 8.41], [1.31, 1.84, 9.35], [3.91, 1.84, 9.35], [2.61, 4.65, 10.2], [0.0, 6.39, 10.2], [0.0, 3.68, 11.16], [2.6, 0.0, 11.16], [2.6, 2.76, 12.07], [0.0, 0.92, 12.07], [1.3, 5.52, 12.99], [3.9, 5.52, 12.99], [2.6, 0.92, 13.91], [0.0, 2.76, 13.91], [0.0, 0.0, 14.83], [2.6, 3.68, 14.83], [2.6, 6.42, 15.78], [5.2, 4.57, 15.83], [1.29, 1.85, 16.67], [3.89, 1.84, 16.68], [2.59, 4.47, 17.59], [0.01, 6.53, 17.58], [5.19, 3.49, 18.63], [2.58, 0.2, 18.63], [2.59, 2.88, 19.66], [5.19, 0.81, 19.66], [1.27, 5.64, 19.97], [3.9, 5.66, 19.96], [2.61, 8.39, 6.83], [0.01, 9.99, 6.83], [0.0, 7.29, 7.5], [2.61, 11.1, 7.5], [2.6, 13.85, 8.41], [0.0, 11.9, 8.41], [1.31, 9.2, 9.35], [3.91, 9.2, 9.35], [2.61, 12.0, 10.2], [0.0, 13.75, 10.2], [0.0, 11.04, 11.16], [2.6, 7.36, 11.16], [2.6, 10.12, 12.07], [0.0, 8.28, 12.07], [1.3, 12.88, 12.99], [3.9, 12.88, 12.99], [2.6, 8.28, 13.91], [0.0, 10.12, 13.91], [0.0, 7.36, 14.83], [2.6, 11.04, 14.83], [2.6, 13.83, 15.83], [5.2, 11.98, 15.78], [1.3, 9.2, 16.58], [3.9, 9.2, 16.58], [2.61, 11.87, 17.57], [5.19, 13.94, 17.59], [0.01, 10.85, 18.46], [2.61, 7.55, 18.46], [2.64, 10.05, 19.62], [0.04, 8.35, 19.62], [1.29, 12.74, 19.95], [3.86, 12.76, 19.96], [3.48, 7.0, 33.49], [2.59, 8.47, 31.26], [1.72, 7.0, 30.09], [3.45, 7.0, 28.93], [2.58, 8.48, 26.72], [3.46, 7.03, 24.49], [1.73, 7.01, 23.35], [2.59, 8.43, 21.99], [3.48, 9.94, 33.49], [2.59, 11.42, 31.26], [1.72, 9.95, 30.09], [3.45, 9.95, 28.93], [2.58, 11.42, 26.72], [3.46, 9.92, 24.43], [1.72, 9.93, 23.26], [2.6, 11.45, 22.2], [0.88, 8.47, 33.49], [5.2, 9.95, 31.26], [4.32, 8.48, 30.09], [0.85, 8.48, 28.93], [5.18, 9.95, 26.72], [0.86, 8.49, 24.44], [4.33, 8.49, 23.26], [5.2, 9.98, 22.0], [3.48, 12.89, 33.49], [2.59, 14.36, 31.26], [1.72, 12.89, 30.09], [3.45, 12.89, 28.93], [2.58, 14.36, 26.72], [3.45, 12.89, 24.52], [1.75, 12.91, 23.4], [2.59, 14.39, 22.11], [0.88, 11.41, 33.49], [5.2, 12.89, 31.26], [4.32, 11.42, 30.09], [0.85, 11.42, 28.93], [5.18, 12.89, 26.72], [0.86, 11.39, 24.48], [4.33, 11.41, 23.35], [5.2, 12.94, 22.32], [3.48, 1.11, 33.49], [2.59, 2.59, 31.26], [1.72, 1.12, 30.09], [3.45, 1.12, 28.93], [2.58, 2.59, 26.72], [3.43, 1.11, 24.53], [1.71, 1.11, 23.37], [2.58, 2.59, 22.29], [0.88, 14.36, 33.49], [5.2, 1.12, 31.26], [4.32, 14.36, 30.09], [0.85, 14.36, 28.93], [5.18, 1.12, 26.72], [0.87, 14.37, 24.54], [4.3, 14.38, 23.41], [5.18, 1.11, 22.29], [3.48, 4.06, 33.49], [2.59, 5.53, 31.26], [1.72, 4.06, 30.09], [3.45, 4.06, 28.93], [2.58, 5.53, 26.72], [3.47, 4.05, 24.54], [1.7, 4.04, 23.41], [2.6, 5.48, 22.33], [0.88, 2.58, 33.49], [5.2, 4.06, 31.26], [4.32, 2.59, 30.09], [0.85, 2.59, 28.93], [5.18, 4.06, 26.72], [0.83, 2.59, 24.53], [4.32, 2.59, 23.37], [5.19, 4.03, 22.12], [0.88, 5.53, 33.49], [5.2, 7.0, 31.26], [4.32, 5.53, 30.09], [0.85, 5.53, 28.93], [5.18, 7.01, 26.72], [0.85, 5.53, 24.53], [4.35, 5.51, 23.41], [5.2, 6.97, 22.2]], "relaxed_positions_A": [[2.61, 1.03, 6.83], [0.01, 2.64, 6.83], [0.0, 14.65, 7.5], [2.61, 3.74, 7.5], [2.6, 6.49, 8.41], [0.0, 4.54, 8.41], [1.31, 1.84, 9.35], [3.91, 1.84, 9.35], [2.61, 4.65, 10.2], [0.0, 6.39, 10.2], [0.0, 3.68, 11.16], [2.6, 0.0, 11.16], [2.6, 2.76, 12.07], [0.0, 0.92, 12.07], [1.3, 5.52, 12.99], [3.9, 5.52, 12.99], [2.6, 0.92, 13.91], [0.0, 2.76, 13.91], [0.0, 0.0, 14.83], [2.6, 3.68, 14.83], [2.6, 6.42, 15.77], [5.2, 4.57, 15.79], [1.28, 1.86, 16.7], [3.88, 1.83, 16.7], [2.57, 4.47, 17.62], [-0.01, 6.51, 17.58], [5.16, 3.54, 18.64], [2.56, 0.14, 18.63], [2.56, 2.83, 19.66], [5.16, 0.85, 19.66], [1.26, 5.67, 19.98], [3.9, 5.69, 19.97], [2.61, 8.39, 6.83], [0.01, 9.99, 6.83], [0.0, 7.29, 7.5], [2.61, 11.1, 7.5], [2.6, 13.85, 8.41], [0.0, 11.9, 8.41], [1.31, 9.2, 9.35], [3.91, 9.2, 9.35], [2.61, 12.0, 10.2], [0.0, 13.75, 10.2], [0.0, 11.04, 11.16], [2.6, 7.36, 11.16], [2.6, 10.12, 12.07], [0.0, 8.28, 12.07], [1.3, 12.88, 12.99], [3.9, 12.88, 12.99], [2.6, 8.28, 13.91], [0.0, 10.12, 13.91], [0.0, 7.36, 14.83], [2.6, 11.04, 14.83], [2.6, 13.83, 15.79], [5.2, 11.98, 15.77], [1.29, 9.21, 16.59], [3.89, 9.19, 16.58], [2.59, 11.89, 17.58], [5.18, 13.93, 17.62], [-0.01, 10.87, 18.46], [2.59, 7.53, 18.46], [2.61, 10.07, 19.62], [0.01, 8.33, 19.62], [1.3, 12.71, 19.97], [3.86, 12.73, 19.98], [3.48, 6.99, 33.56], [2.59, 8.47, 31.33], [1.72, 7.0, 30.16], [3.45, 7.0, 28.99], [2.58, 8.47, 26.79], [3.46, 7.03, 24.53], [1.73, 7.0, 23.38], [2.6, 8.42, 22.04], [3.48, 9.94, 33.56], [2.59, 11.41, 31.33], [1.72, 9.94, 30.16], [3.45, 9.94, 28.99], [2.58, 11.42, 26.79], [3.46, 9.92, 24.47], [1.73, 9.93, 23.29], [2.61, 11.46, 22.24], [0.88, 8.47, 33.56], [5.19, 9.94, 31.33], [4.32, 8.47, 30.16], [0.85, 8.47, 28.99], [5.18, 9.94, 26.79], [0.86, 8.49, 24.47], [4.33, 8.49, 23.29], [5.2, 10.0, 22.04], [3.48, 12.88, 33.56], [2.59, 14.36, 31.33], [1.72, 12.89, 30.16], [3.45, 12.89, 28.99], [2.58, 14.36, 26.79], [3.46, 12.89, 24.57], [1.75, 12.92, 23.44], [2.61, 14.39, 22.15], [0.88, 11.41, 33.56], [5.19, 12.88, 31.33], [4.32, 11.41, 30.16], [0.85, 11.41, 28.99], [5.18, 12.89, 26.79], [0.86, 11.39, 24.53], [4.33, 11.42, 23.38], [5.2, 12.95, 22.35], [3.48, 1.11, 33.56], [2.59, 2.58, 31.33], [1.72, 1.11, 30.16], [3.45, 1.11, 28.99], [2.58, 2.58, 26.79], [3.45, 1.11, 24.58], [1.73, 1.11, 23.41], [2.59, 2.58, 22.29], [0.88, 14.35, 33.56], [5.19, 1.11, 31.33], [4.32, 14.36, 30.16], [0.85, 14.36, 28.99], [5.18, 1.11, 26.79], [0.87, 14.37, 24.59], [4.31, 14.39, 23.44], [5.19, 1.12, 22.29], [3.48, 4.05, 33.56], [2.59, 5.53, 31.33], [1.72, 4.06, 30.16], [3.45, 4.06, 28.99], [2.58, 5.53, 26.79], [3.47, 4.04, 24.59], [1.71, 4.03, 23.44], [2.6, 5.47, 22.35], [0.88, 2.58, 33.56], [5.19, 4.05, 31.33], [4.32, 2.58, 30.16], [0.85, 2.58, 28.99], [5.18, 4.06, 26.79], [0.85, 2.58, 24.58], [4.33, 2.59, 23.41], [5.21, 4.03, 22.16], [0.88, 5.52, 33.56], [5.19, 7.0, 31.33], [4.32, 5.53, 30.16], [0.85, 5.53, 28.99], [5.18, 7.0, 26.79], [0.86, 5.52, 24.57], [4.35, 5.5, 23.45], [5.21, 6.95, 22.24]], "largest_force_eV_per_A": 0.027}, "run_times": ["structure search with the learned potential PET-MAD and D3 (144 atoms): 172 s on 16 vCPUs (Intel Xeon).", "r²SCAN+rVV10 relaxation of a slab in our DFT code, 7 runs (64 to 144 atoms): 155 to 1,358 s each on 16 vCPUs (Intel Xeon).", "r²SCAN+rVV10 single point of a slab in our DFT code, 7 runs (64 to 144 atoms): 44 to 380 s each on 16 vCPUs (AMD EPYC, Intel Xeon)."]}